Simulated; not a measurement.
{"formula": "YCoIrB2", "space_group": "I-4m2", "property": "orbital make-up of the electronic states", "method": {"name": "r²SCAN, with Löwdin's projections of the states", "program": "our DFT code", "known_error": "In our tests on 61 crystals, our DFT code and VASP agreed within 0.05 eV on a centre and 1 point on a share nine times in ten, but another choice of orbitals often changes a share by 10 to 60% of itself, and typically moves a centre by 0.1 eV, or by 0.3 for an early metal's d and 0.7 for a metal's p."}, "notes": ["Our DFT code projects the states on free atoms' orbitals, made orthogonal by Löwdin's method, and our own script averages over energy, so counts and shares are approximate.", "A shell's centre is the mean energy of the middle 80% of its filled states, over all its element's atoms, and its marks are the means around their 10% and 90% points. Its count includes its share of the bonds, so a formally empty shell has one too.", "Energies are from the Fermi level, and states are counted down to −12 eV, or −17 for Y 4d and B 2p. A shell may have gaps between its marks, so its centre is a mean and needn't be a level. Weight in a distant band can pull a mark far out, and the centre too.", "Densities of states are of both spins, and are converged to about 5%, except beside narrow peaks and in dips. Those at the Fermi level are averaged over about 0.1 eV, so beside a steep edge they take in its tail.", "The rest of the states lies in shells that aren't named, such as most elements' outer s, or in no orbital, as between the atoms. Most metals' empty p shells aren't projected on, so their neighbours' counts and shares take in part of that weight.", "The d shell of Y is wide enough to take in part of the neighbours' states, so its weight in the filled states and at the Fermi level can be too high.", "These states are calculated without spin–orbit coupling, which would split Ir 5d.", "The remaining notes are on the crystal's structure and ground state.", "r²SCAN puts the magnetic metals Cr, Fe and Co too low in energy beside many of their compounds, so one that has been made can seem unstable, most of all where that element is among its competing phases."], "values": {"filled_shells": {"Y 4d": {"electrons_per_atom": 2.0, "centre_eV": -3.2, "lower_mark_eV": -8.1, "upper_mark_eV": -0.5}, "Co 3d": {"electrons_per_atom": 7.9, "centre_eV": -2.03, "lower_mark_eV": -4.5, "upper_mark_eV": -0.8}, "Ir 5d": {"electrons_per_atom": 7.8, "centre_eV": -4.36, "lower_mark_eV": -7.2, "upper_mark_eV": -1.4}, "B 2p": {"electrons_per_atom": 2.5, "centre_eV": -3.95, "lower_mark_eV": -6.6, "upper_mark_eV": -1.4}}, "states_at_the_fermi_level_per_eV_per_atom": 0.29, "mean_states_per_eV_per_atom_in_ranges_from_the_fermi_level": {"−1.5 to 0 eV": 0.67, "−0.3 to 0 eV": 0.35, "0 to 0.3 eV": 0.28, "0 to 1.5 eV": 0.4}, "shares_at_the_fermi_level_percent": {"Co 3d": 27, "Y 4d": 24, "B 2p": 23, "Ir 5d": 15, "the rest": 10}, "states_at_the_fermi_level_per_eV_per_atom_of_its_element": {"Y 4d": 0.35, "Co 3d": 0.4, "Ir 5d": 0.22, "B 2p": 0.17}}, "structure": {"cell": {"a": 3.689, "c": 9.534}, "sites": [["Y", "2a", 0, 0, 0], ["Co", "2c", 0, 0.5, 0.25], ["Ir", "2d", 0, 0.5, 0.75], ["B", "4e", 0, 0, 0.3514]], "relaxed_in": "r²SCAN", "starting_structure": "a calculated one from the Alexandria database"}, "ground_state": {"method": "r²SCAN", "program": "our DFT code", "energy_above_hull_meV_per_atom": 31, "magnetic_order": "none"}, "notes_on_the_results": {"notes": ["Within 1.5 eV of the Fermi level the density of states, per eV and atom and averaged over about 0.1 eV, is highest (1.32) at −1.05 eV. It stays above half of that from −2.83 to −0.83 eV, which reaches beyond those 1.5 eV. Within 1.5 eV of the Fermi level it is lowest (0.28) at +0.10 eV."]}, "run_times": {"this_property": ["Our DFT code, r²SCAN single point with density of states (5 atoms, 10×10×10 k-mesh, 19×19×19 k-mesh for the density of states): 48 s on 4 vCPUs (AMD EPYC)."]}}